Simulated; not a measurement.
{"formula": "PrMn2", "space_group": "P6_3/mmc", "property": "Bader charges", "method": {"name": "r²SCAN, with Bader's analysis of the density", "program": "our DFT code", "known_error": "In our tests on ten compounds of lanthanides with 4f in the core, our DFT code's charge on the lanthanide was 0.03 to 0.08 e higher than VASP's, and no other element's differed by more."}, "notes": ["A Bader charge is not an oxidation state: in a salt it's usually smaller, and in an alloy it also counts how the atoms share the space.", "Our own script averages the atoms' charges, and gives any maximum of the density on a bond between two like atoms of a non-metal or metalloid to those atoms.", "Electrons between the atoms, as in an electride, count as an atom's unless the density has a maximum there.", "The remaining notes are on the crystal's structure and ground state.", "Pr is calculated as trivalent, with its 4f electrons held in the core, so their moment and levels are left out. Its PAW file is pslibrary's, regenerated with an added f projector that was set by agreement with VASP.", "A non-collinear magnetic order, of which none was calculated, may be lower.", "r²SCAN can give a metal moments that are too large, or that the real one lacks, and can choose the wrong order.", "r²SCAN's large moments on Mn made several metals' volumes over 5% too large in our tests."], "caution": "The crystal's structure or ground state is in some doubt; see the notes after the results.", "structure": {"cell": {"a": 5.704, "c": 9.28}, "sites": [["Pr", "4f", "1/3", "2/3", 0.0646], ["Mn", "2a", 0, 0, 0], ["Mn", "6h", 0.8359, 0.6718, 0.25]], "relaxed_in": "r²SCAN", "starting_structure": "a calculated one from the Materials Project"}, "values": {"mean_charges_e": {"Pr": 1.01, "Mn": -0.5}, "mean_basin_volumes_Å3": {"Pr": 23.3, "Mn": 21.0}}, "ground_state": {"method": "r²SCAN", "program": "our DFT code", "energy_above_hull_meV_per_atom": 38, "magnetic_order_without_4f_moments": "ferrimagnetic", "kind_of_order_is_decided_in_this_method": false}, "notes_on_the_results": {"notes": ["The remaining notes are on the crystal's structure and ground state.", "In its magnetic order, a distortion strains the crystal by up to 1.5% and shifts atoms by up to 0.09 Å, which is averaged out in the structure that is given."]}, "run_times": {"this_property": ["Our DFT code, r²SCAN single point with Bader charges (12 atoms, 400 k-points, spin-polarised): 52 s on 16 vCPUs (AMD EPYC)."]}}